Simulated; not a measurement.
{"formula": "Ce6Am4O19", "space_group": "Cm", "property": "magnetic ground state among collinear orders", "method": {"name": "r²SCAN", "program": "dft", "known_error": "On compounds of Ce, Yb and the actinides in our tests, it told rightly whether a magnet has a net moment or is an antiferromagnet in 29 of 41, and gave moments to 30 of 43 that have no magnetic order."}, "notes": ["The moments are spins alone, and a site's is that within a sphere whose radius is about 0.4 of its atom's shortest bond.", "A label such as Ce1 counts that element's sites, in the structure's order.", "The values with spin–orbit coupling rest on a further run, with no atom moved and the spins started along c. All the others leave it out.", "The polarisation is averaged over about 0.1 eV.", "Nearly all the compounds of Am from which the hull is built are copies of like elements' compounds, so a missing competing phase is likelier than usual.", "r²SCAN leaves the 4f electron of trivalent Ce at the Fermi level, which can make an insulator a metal. A partly filled 4f shell has several states in r²SCAN, and a calculation can end in one that is up to 0.1 eV per atom above the lowest.", "A partly filled 5f shell has several states in r²SCAN, and a calculation can end in one that is up to 0.1 eV per atom above the lowest, with another gap and another ranking of the magnetic orders. In our tests against measurement, r²SCAN bound trivalent americium too weakly, by about 0.8 eV for each Am atom, and tetravalent by 0.4. So it can make americium divalent where it really isn't.", "The moments on americium are the spins alone, without the orbital moment. In trivalent americium, the usual kind, the orbital moment cancels the spin, so americium may really have no moment.", "r²SCAN can give a metal moments that are too large, or that the real one lacks, and can choose the wrong order."], "caution": "Some of these results are doubtful; see the notes after them.", "values": {"magnetic_order": "ferromagnetic", "kind_of_order_is_decided_in_this_method": false, "net_moment_μB_per_formula_unit": 22.0, "magnetisation_T": 0.63, "site_moments_μB": {"Ce1": 0.04, "Ce2": 0.05, "Ce3": 0.09, "Ce4": 0.12, "Am1": 5.1, "Am2": 5.01, "O5": -0.09, "O6": -0.1, "O9": -0.08, "O10": -0.1}, "spin_polarisation_at_fermi_level_percent": 100, "whole_band_gap_of_the_insulating_spin_eV": 2.42, "with_spin_orbit": {"sizes_of_spin_moments_μB": {"Am": 4.84}, "net_spin_moment_μB_per_formula_unit": 21.3}, "without_it_on_the_same_k_points": {"sizes_of_spin_moments_μB": {"Am": 5.06}, "net_spin_moment_μB_per_formula_unit": 22.0}, "list_of_orders": [{"order": "parallel spins", "energy_meV_per_magnetic_atom": 0}, {"order": "spins opposed in none of the Am1–Am2 pairs at 3.80 Å, none at 3.84 Å, none at 3.89 Å and all of the Am1–Am1 pairs at 7.64 Å", "energy_meV_per_magnetic_atom": 0.4}, {"order": "spins opposed in none of the Am1–Am2 pairs at 3.80 Å, all at 3.84 Å, half at 3.89 Å and none of the Am1–Am1 pairs at 7.64 Å", "energy_meV_per_magnetic_atom": 21}, {"order": "spins opposed in all of the Am1–Am2 pairs at 3.80 Å, all at 3.84 Å, none at 3.89 Å and none of the Am1–Am1 pairs at 7.64 Å", "energy_meV_per_magnetic_atom": 29}]}, "structure": {"cell": {"a": 6.676, "b": 19.258, "c": 6.676, "beta": 109.68}, "sites": [["Ce", "2a", 0, 0, 0], ["Ce", "2a", 0.4724, 0, 0.4733], ["Ce", "4b", 0.0025, 0.1095, 0.4705], ["Ce", "4b", 0.4995, 0.1006, 0.9746], ["Am", "4b", 0.0029, 0.3017, 0.4767], ["Am", "4b", 0.4962, 0.2996, 0.9708], ["O", "2a", 0.1055, 0, 0.3697], ["O", "2a", 0.3669, 0, 0.1075], ["O", "2a", 0.6356, 0, 0.8359], ["O", "4b", 0.0942, 0.0894, 0.8274], ["O", "4b", 0.122, 0.2026, 0.3418], ["O", "4b", 0.1288, 0.3011, 0.8544], ["O", "4b", 0.1441, 0.4099, 0.3775], ["O", "4b", 0.369, 0.1012, 0.6034], ["O", "4b", 0.3714, 0.1919, 0.0934], ["O", "4b", 0.3785, 0.2975, 0.6014], ["O", "4b", 0.3703, 0.3995, 0.1045]], "relaxed_in": "r²SCAN", "starting_structure": "a guess, made by putting other elements into another crystal's structure, with its cell estimated from like compounds, by learned potentials and a fit to DFT's volumes"}, "ground_state": {"method": "r²SCAN", "program": "dft", "energy_above_hull_meV_per_atom": 14}, "notes_on_the_results": {"notes": ["By their coarse meshes of k-points, the list's energies can be several meV off.", "Two compounds that might be among its lowest competing phases, Ce₅Am₃O₁₂ (structure by analogy, space group I2_12_12_1, with 40 atoms in its primitive cell) and Ce₅Am₁₁O₂₄ (structure by analogy, space group P1, with 40 atoms in its primitive cell), went uncalculated, so the energy above the hull may be too low.", "The magnetic order is undecided, since the lowest states are too close to rank with confidence. One of them has opposed spins and no net moment, and the values are for another.", "This is the lowest state found from 19 collinear starts. The list's distances and energies, per Am, are from rougher runs with fewer k-points, on the structure relaxed from parallel spins. With the full k-points, and relaxed only where that promised a gain, the best other state lies 0.4 meV per Am higher. The list leaves out further states, from +21 up.", "It is a half-metal, with its gap in the minority spin. r²SCAN puts the filled 5f levels of americium too high and the empty ones too low, which can close a gap, and then makes its magnetic order and spin polarisation unreliable. Such salts are usually insulators, so the real crystal may well have a gap.", "Spin–orbit coupling takes the ground state's density of states at the Fermi level from 0.26 to 0.34 per eV per atom."]}}